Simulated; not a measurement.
{"formula": "ZrTiO4", "space_group": "P2_1/c", "property": "Bader charges", "method": {"name": "r²SCAN, with Bader's analysis of the density", "program": "our DFT code", "known_error": "In our tests on over 100 crystals, our DFT code's and VASP's mean charges of an element differed by 0.01 e in the median, and by about 0.3 e at most, in perchlorates, where our DFT code's match a calculation with all the electrons."}, "notes": ["A Bader charge is not an oxidation state: in a salt it's usually smaller, and in an alloy it also counts how the atoms share the space.", "Our own script averages the atoms' charges, and gives any maximum of the density on a bond between two like atoms of a non-metal or metalloid to those atoms.", "The remaining notes are on the crystal's structure and ground state.", "The gap in r²SCAN is typically 20 to 30% too narrow, by our tests."], "structure": {"cell": {"a": 5.624, "b": 4.756, "c": 5.64, "beta": 112.87}, "sites": [["Zr", "2a", 0, 0, 0], ["Ti", "2d", 0.5, 0, 0.5], ["O", "4e", 0.164, 0.1785, 0.365], ["O", "4e", 0.3621, 0.7042, 0.6685]], "relaxed_in": "r²SCAN", "starting_structure": "a calculated one from the Alexandria database"}, "values": {"mean_charges_e": {"Zr": 2.71, "Ti": 2.38, "O": -1.27}, "mean_basin_volumes_Å3": {"Zr": 10.0, "Ti": 6.9, "O": 13.1}}, "ground_state": {"method": "r²SCAN", "program": "our DFT code", "energy_above_hull_meV_per_atom": 60, "magnetic_order": "none"}, "notes_on_the_results": {"notes": ["The remaining notes are on the crystal's structure and ground state.", "Another structure of this formula, one from Alexandria in space group P2/c, lies 55 meV per atom below the crystal."]}, "run_times": {"this_property": ["Our DFT code, r²SCAN single point with Bader charges (12 atoms, 256 k-points): 14 s on 4 vCPUs (AMD EPYC)."]}}